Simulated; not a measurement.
{"formula": "CdTe", "space_group": "Pmmn", "property": "spin–orbit splittings at the band edges", "method": {"name": "r²SCAN with spin–orbit coupling", "program": "dft", "known_error": "In our tests on 11 semiconductors with no atom heavier than tellurium, r²SCAN's split-off energies were typically 5% under the measured ones (in Carrier and Wei, arXiv:cond-mat/0403409), while its gaps are usually too narrow, and its spin splittings have had only one test against measurement (Sakano et al., arXiv:1205.3005)."}, "notes": ["The bands, and so the gap, were made self-consistent with spin–orbit coupling, with no atom moved.", "The crystal has an inversion, which with time reversal keeps every level twofold, so no band's spins are split.", "The remaining notes are on the crystal's structure and ground state.", "The gap in r²SCAN+rVV10 is typically 20 to 30% too narrow, by our tests.", "With spin–orbit coupling a gap in r²SCAN+rVV10 is usually too narrow, so it needn't be nearer the real one than the gap without."], "caution": "Some of these results are doubtful; see the notes after them.", "values": {"r²SCAN_gap_without_the_coupling_eV": 1.38, "r²SCAN_gap_with_the_coupling_eV": 1.13, "valence_top_at": "Γ", "conduction_bottom_at": "Γ", "valence_spin_splitting_meV": 0, "valence_spin_splitting_coefficient_α_eV_Å": 0, "conduction_spin_splitting_meV": 0, "conduction_spin_splitting_coefficient_α_eV_Å": 0}, "measured": ["Measured on CdTe (β, F-43m): band gap 1.44 eV (300 K).", "Measured on CdTe (cubic, F-43m): band gap 1.45 eV.", "Measured on CdTe (F-43m): band gap 1.47 eV (300 K)."], "structure": {"origin_choice": 2, "cell": {"a": 4.587, "b": 14.153, "c": 6.341}, "sites": [["Cd", "2a", 0.25, 0.25, 0.0302], ["Cd", "4e", 0.25, 0.6026, 0.5194], ["Te", "2b", 0.25, 0.75, 0.2276], ["Te", "4e", 0.25, 0.0717, 0.2343]], "relaxed_in": "r²SCAN+rVV10", "starting_structure": "a calculated one from the Alexandria database"}, "ground_state": {"method": "r²SCAN+rVV10", "program": "dft", "energy_above_hull_meV_per_atom": 87, "magnetic_order": "none"}, "notes_on_the_results": {"notes": ["Without the coupling, the valence edge at Γ has three levels within 113 meV. With it, the second pair of levels there lies 78 meV lower than the first, and the third 574 meV lower. The closest fit to one threefold level has a split-off energy of 528 meV. That doesn't count as a value, since without the coupling another level lies only 242 meV beyond them, and may be among those pairs.", "Without the coupling, the conduction edge isn't a threefold level that lies clear of the other bands, so it gets no split-off energy.", "The remaining notes are on the crystal's structure and ground state.", "The crystal's relaxation moved far from the starting structure.", "The crystal lies 87 meV per atom above another structure of this formula, a measured one (COD 9008840) in space group F-43m."]}, "run_times": {"this_property": ["r²SCAN single point, 2 runs (12 atoms): 15 s (24 k-points) and 21 s (100 k-points) on 4 vCPUs (AMD EPYC).", "r²SCAN single point with band energies (12 atoms, 24 k-points, bands at 57 k-points): 11 s on 16 vCPUs (AMD EPYC).", "r²SCAN single point with band energies (12 atoms, 24 k-points, bands at 4 k-points): 12 s on 4 vCPUs (AMD EPYC).", "r²SCAN+SOC single point with band energies (12 atoms, 24 k-points, with a search for the band edges over many further k-points): 16 s on 16 vCPUs (AMD EPYC).", "Together these used 10 vCPU-minutes."]}}